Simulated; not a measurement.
{"formula": "AgSbS2", "space_group": "C2/c", "property": "point defect", "of": {"defect": "interstitial S"}, "method": {"name": "r²SCAN supercell at one k-point, searched from several starting structures in PBEsol, corrected for its size, and set against HSE06's band edges", "program": "VASP 6.6.1, with our DFT code for the band edges and the permittivity, and pydefect 0.10.1 for the correction", "known_error": "This sort of defect wasn't checked systematically, but donors' levels deeper than 0.1 eV were 0.4 eV from measured ones on average, and anion vacancies' 0.6 eV; formation energies were 0.5 eV off for Schottky and Frenkel pairs, nearly all in halides, and a like calculation of neutral oxygen vacancies was 0.8 eV off."}, "notes": ["Charges from +2 to −2 were calculated, in a supercell of 80 atoms whose images lie 12.8 Å apart. There, at one mean-value k-point, away from Γ, VASP relaxed 17 defect structures with PBEsol, and then, with r²SCAN, the best at each charge that the defect held. A relaxation stops, often at its first step in the second functional, once it is predicted to gain under 4 meV more in the first or 8 meV in the second, and that gain is counted. One that runs out of steps may have up to 50 meV left. The size correction (after Kumagai and Oba) uses a static permittivity of 11 to 21 by axis.", "Each charge's spin was chosen in PBEsol, at a k-point that splits degenerate levels, so a higher one may be the true one. Only its likeliest places were calculated, so a lower one may have been missed. Only the nearest neighbours are listed, so longer bonds may be left out.", "The remaining notes are on the crystal's structure and ground state.", "r²SCAN puts Cu's and Ag's filled d levels too high, so such a compound's gap is typically 0.6 to 1.1 eV too narrow, and can close."], "caution": "Some of these results are doubtful; see the notes after them.", "structure": {"cell": {"a": 12.796, "b": 4.627, "c": 13.274, "beta": 98.65}, "sites": [["Ag", "4a", 0, 0, 0], ["Ag", "4e", 0, 0.4918, 0.25], ["Sb", "8f", 0.2451, 0.0244, 0.8722], ["S", "8f", 0.1087, 0.3075, 0.4142], ["S", "8f", 0.1439, 0.1522, 0.699]], "relaxed_in": "r²SCAN", "starting_structure": "a measured one from the Crystallography Open Database"}, "values": {"host_band_gap_eV": 2.12, "stable_charges": [2, 0, -2], "transition_levels": [{"charges": "+2/0", "above_valence_band_eV": 0.42, "below_conduction_band_eV": 1.7}, {"charges": "0/-2", "above_valence_band_eV": 1.53, "below_conduction_band_eV": 0.59}], "formation_energy_with_fermi_level_at_valence_band_top_eV": {"+2": 0.05, "0": 0.9, "-1": 2.68, "-2": 3.97}, "formation_energy_with_fermi_level_in_mid_gap_eV": 0.9, "growth_for_these_energies": {"favours_the_defect": "most", "chemical_potentials_from_elements_at_0_K_eV": {"S": 0.0}, "in_equilibrium_with": ["elemental S"]}, "opposite_growth": {"chemical_potentials_from_elements_at_0_K_eV": {"S": -0.53}, "in_equilibrium_with": ["elemental Ag", "elemental Sb"], "adds_to_formation_energy_eV": 0.53}}, "ground_state": {"method": "r²SCAN", "program": "our DFT code", "energy_above_hull_meV_per_atom": 0, "magnetic_order": "none"}, "notes_on_the_results": {"notes": ["Aligned by the mean electrostatic potential, HSE06's valence-band top lies 0.39 eV below r²SCAN's, and its conduction-band bottom 0.14 eV above r²SCAN's, whose gap is 1.59 eV with the supercell's settings. These values leave out spin–orbit coupling, which narrows the ground state's gap by 0.03 eV. Unless it is said below, a deep level stays put while those edges move, so its depth changes by that edge's shift.", "The level (+2/0) takes more than one electron at once (negative U), and there the charge +1 lies 0.43 eV higher. The level (0/−2) takes more than one electron at once (negative U), and there the charge −1 lies 0.25 eV higher.", "At a charge of −2, it has 2 Sb at 2.46 to 2.50 Å and 1 Ag at 2.76 Å, and one S atom has moved 1.2 Å away from it. At a charge of 0, it has 1 S at 2.08 Å and 1 Sb at 2.47 Å, and one Ag atom has moved 1.1 Å off its site. At a charge of +2, it has 1 S at 2.01 Å.", "At a charge of +2 the defect can capture an electron from the conduction-band bottom, which frees 1.27 eV. Its luminescence isn't settled, since its level (+2/+1) turns on whether one of its orbitals moves with a band edge, which is in doubt, so these numbers are only for information. The atoms then rearrange, by 34.6 amu^½ Å in mass-weighted distance, and give 0.40 eV to phonons, so the emission peaks at 0.87 eV. Of that relaxation, 0.02 eV is the correction for the cell's size, mostly for the ions' polarisation beyond it. The motion and its forces are only those within the cell. An atom moves by 1.5 Å or more, so that distance is too long if a like site lies nearer. By the forces that set off that motion, the phonons' mean energy is 16 meV, and so the Huang–Rhys factor is 25. That makes the band 0.19 eV wide at half its height in the cold, and 0.34 eV at 300 K. The two states' parabolas cross 0.47 eV up, which is the classical barrier to capture without light. Any error in HSE06's gap passes into these energies. This capture is at the level (+2/+1), 0.85 eV above the valence-band top and 1.27 eV below the conduction-band bottom. That isn't among the levels above, since the state at a charge of +1 misses being stable by 0.43 eV where it comes nearest. In that state, with one unpaired electron and 44% of the atoms' spin on two S and one Ag, it has 1 S at 2.00 Å, and one Ag atom has moved 1.0 Å off its site.", "At a charge of −2 at least one starting structure didn't settle, or rearranged the whole cell, and is left out.", "These numbers aren't settled, and are only for information. With the Fermi level at the valence-band top, the formation energy came out at 0.91 eV at a charge of +1.", "With the Fermi level less than 0.14 eV below the conduction-band bottom its energy is below zero, so it would form until it had pushed the Fermi level back.", "The remaining notes are on the crystal's structure and ground state.", "Learned potentials relaxed some other structures of this formula and put them higher, and DFT didn't calculate them, so one may still be lower."]}, "run_times": {"this_property": ["Our DFT code, r²SCAN single point (16 atoms, 30 k-points): 12 s on 4 vCPUs (AMD EPYC).", "Our DFT code, HSE06 single point with band energies (16 atoms, 30 k-points, bands at 4 k-points): 2.3 min on 16 vCPUs (AMD EPYC).", "Our DFT code, r²SCAN single point with band energies (16 atoms, 60 k-points, bands at 4 k-points): 20 s on 4 vCPUs (AMD EPYC).", "Our DFT code, r²SCAN DFPT Γ-point phonons, permittivity and Born charges with their ground state (16 atoms, 40 k-points, further k-points of its own for the field's response): 3.3 min on 16 vCPUs (AMD EPYC).", "pydefect, finite-size charge corrections, 24 runs: 2 to 4 s each on 4 vCPUs, summing to 62 s.", "Its runs, timed or not, include those on the perfect crystal, and any on an element, but not those behind its hull of competing phases."]}}